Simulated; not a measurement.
{"formula": "Y3CuSiS7", "space_group": "P6_3", "property": "point defect", "of": {"defect": "Mg on Cu's site"}, "method": {"name": "r²SCAN supercell at one k-point, searched from several starting structures in PBEsol, corrected for its size, and set against HSE06's band edges", "program": "VASP 6.6.1, with our DFT code for the band edges and the permittivity, and pydefect 0.10.1 for the correction"}, "notes": ["Charges from +1 to −1 were calculated, in a supercell of 48 atoms whose images lie 9.9 Å apart. There, at one mean-value k-point, away from Γ, VASP relaxed ten defect structures with PBEsol, and then, with r²SCAN, the best at each charge that the defect held. A relaxation stops, often at its first step in the second functional, once it is predicted to gain under 4 meV more in the first or 8 meV in the second, and that gain is counted. One that runs out of steps may have up to 50 meV left. The size correction (after Kumagai and Oba) uses a static permittivity of 14.5 to 17.0 by axis.", "The remaining notes are on the crystal's structure and ground state.", "r²SCAN puts Cu's and Ag's filled d levels too high, so such a compound's gap is typically 0.6 to 1.1 eV too narrow, and can close."], "caution": "Some of these results are doubtful; see the notes after them.", "structure": {"cell": {"a": 9.887, "c": 5.704}, "sites": [["Y", "6c", 0.1291, 0.3574, 0], ["Cu", "2a", 0, 0, 0.4558], ["Si", "2b", "1/3", "2/3", 0.5892], ["S", "2b", "1/3", "2/3", 0.2209], ["S", "6c", 0.0941, 0.2565, 0.4713], ["S", "6c", 0.1072, 0.5835, 0.7375]], "relaxed_in": "r²SCAN", "starting_structure": "a calculated one from the Materials Project"}, "values": {"host_band_gap_eV": 2.75, "stable_charges": [1, 0], "further_charges_may_be_stable": true, "transition_levels": [{"charges": "+1/0", "above_valence_band_eV": 2.71, "below_conduction_band_eV": 0.04, "kind": "shallow donor"}], "formation_energy_with_fermi_level_at_valence_band_top_eV": {"+1": -0.65, "0": 2.06}, "formation_energy_with_fermi_level_in_mid_gap_eV": 0.73, "growth_for_these_energies": {"favours_the_defect": "most", "chemical_potentials_from_elements_at_0_K_eV": {"Mg": -2.26, "Cu": -0.22}, "in_equilibrium_with": ["elemental Si", "solid Y₂S₃ (structure by analogy)", "solid Mg₂SiS₄ from the Materials Project", "solid Y₆MgSi₂S₁₄ from the Materials Project"]}}, "ground_state": {"method": "r²SCAN", "program": "our DFT code", "energy_above_hull_meV_per_atom": 0, "magnetic_order": "none"}, "notes_on_the_results": {"notes": ["Aligned by the mean electrostatic potential, HSE06's valence-band top lies 0.52 eV below r²SCAN's, and its conduction-band bottom 0.15 eV above r²SCAN's, whose gap is 2.08 eV with the supercell's settings. Unless it is said below, a deep level stays put while those edges move, so its depth changes by that edge's shift.", "The level (+1/0) is shallow: no deeper state of its electron was found by a search that began in PBEsol, and a hydrogen-like model with a calculated band mass of 0.77 free-electron masses binds it by roughly 0.045 eV.", "At a charge of +1, it has 6 S at 2.42 to 2.90 Å and 1 Cu at 2.51 Å, where Cu had 3 S at 2.22 Å, and lies 0.9 Å off the site.", "At a charge of −1 the extra electrons spread widely from each of the search's usual starting structures that settled in PBEsol, whose conduction band lies too low. So four distorted starting structures were relaxed again at a k-point where that band lies 0.30 eV higher. None gave a settled structure with those electrons localised in the gap. A DX centre isn't ruled out.", "With the Fermi level less than 0.65 eV above the valence-band top its energy is below zero, so it would form until it had pushed the Fermi level back.", "Only the nearest neighbours are listed, so longer bonds may be left out. HSE06 often makes so wide a gap too narrow, by a few tenths of an eV or, in the widest, by over 2 eV, so levels may lie further from one edge or both than is given, and one just inside the true gap may be missed. The edges' error also passes into the formation energies of charged states, and of those with a shallow or localised carrier."], "on_the_method": {"known_error": "Twenty donors' levels were 0.15 eV from measured ones on average, but the seven deeper than 0.1 eV were 0.4 off and the worst 1.4; formation energies were 0.5 eV off for Schottky and Frenkel pairs, nearly all in halides, and a like calculation of neutral oxygen vacancies was 0.8 eV off."}}, "run_times": {"this_property": ["Our DFT code, r²SCAN single point (24 atoms, 36 k-points): 24 s on 4 vCPUs (Intel Xeon).", "Our DFT code, HSE06 single point with band energies (24 atoms, 36 k-points, bands at 2 k-points): 3.7 min on 16 vCPUs (Intel Xeon).", "Our DFT code, r²SCAN single point with band energies (24 atoms, 45 k-points, bands at 4 k-points): 35 s on 4 vCPUs (Intel Xeon).", "Our DFT code, r²SCAN DFPT Γ-point phonons, permittivity and Born charges with their ground state (24 atoms, 45 k-points, further k-points of its own for the field's response): 1.9 min on 16 vCPUs (AMD EPYC).", "pydefect, finite-size charge corrections, 9 runs: 2 to 5 s each on 4 vCPUs (AMD EPYC), summing to 28 s.", "Its runs, timed or not, include those on the perfect crystal, and any on an element, but not those behind its hull of competing phases."]}}